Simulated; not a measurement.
{"formula": "YbCd6", "space_group": "I23", "property": "a calculation that gave no result", "of": "relaxed structure and ground state", "method": {"name": "OFR2", "program": "VASP 6.6.1", "in_general": "The crystal is relaxed with density functional theory in VASP, a plane-wave PAW code, using OFR2, a meta-GGA functional that takes the density's Laplacian in place of the orbitals' kinetic energy, with spin. DFT starts from a learned potential's guess (PET-MAD or PET-OMat) where that lies near the starting structure, and from the starting structure too where the guess goes far. A few collinear magnetic orders are tried wherever a moment survives, and the relaxation keeps the starting symmetry unless such an order lowers it. All this is at 0 K, for perfectly ordered crystals, without zero-point energy, spin–orbit coupling, a Hubbard U or long-range dispersion forces. VASP gives the energies, forces and stresses, and our own optimiser moves the atoms and the cell, with the stress corrected for the finite cutoff. In our tests 14 of 17 magnets with up to four atoms gave a result, for 4 to 38 core-hours each, and most larger ones hadn't after three hours on 16 CPUs. Its stress missed its energy's slope by enough to move the volumes of elemental H, Mn and Fe by 4 to 5%, and its forces on Zr were noisy by up to 0.08 eV/Å. Two elements that it doesn't take here converged in it to energies that seem too low by over 0.1 eV per atom, and a compound could do the same.", "caveats": ["In the real crystal, the Cd₄ tetrahedron at the centre of each cluster takes several orientations at random. Here they all have the same idealised one, with corners on the threefold axes."]}, "notes": ["Its times may leave out other runs that it had begun."], "structure": {"relaxed_in": null, "starting_structure": "one of 1971 from the Crystallography Open Database, in which we moved one misplaced Cd site", "before_relaxation": {"space_group": "I23", "cell": {"a": 15.638}, "sites": [["Yb", "24f", 0, 0.1879, 0.3014], ["Cd", "24f", 0, 0.2305, 0.0914], ["Cd", "8c", 0.43, 0.43, 0.43], ["Cd", "24f", 0.201, 0.114, 0.3434], ["Cd", "8c", 0.1645, 0.1645, 0.1645], ["Cd", "24f", 0, 0.4055, 0.3488], ["Cd", "12d", 0.4065, 0, 0], ["Cd", "8c", 0.8355, 0.8355, 0.8355], ["Cd", "24f", 0.799, 0.886, 0.6566], ["Cd", "12e", 0.1956, 0, 0.5]]}}, "notes_on_the_results": {"notes": ["It was stopped before it finished."]}, "run_times": {"this_calculation": ["The learned potential PET-MAD, first guess at the structure, which DFT may not use (84 atoms): 17 s on 4 vCPUs (AMD EPYC).", "VASP, OFR2 single point, unfinished, 2 runs (84 atoms, 2×2×2 k-mesh, spin-polarised, light settings): 6.0 h each on 16 vCPUs (AMD EPYC).", "Together these used 192 vCPU-hours."]}}